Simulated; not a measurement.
{"formula": "ErFeO3", "space_group": "Pnma", "property": "relaxed structure and ground state", "method": {"name": "RPBE", "program": "our DFT code", "in_general": "The crystal is relaxed with density functional theory in our DFT code, a plane-wave PAW code, using RPBE, a GGA functional, with spin. DFT starts from a learned potential's guess (PET-MAD or PET-OMat) where that lies near the starting structure, and from the starting structure too where the guess goes far. A few collinear magnetic orders are tried wherever a moment survives, and the relaxation keeps the starting symmetry unless such an order lowers it. All this is at 0 K, for perfectly ordered crystals, without zero-point energy, spin–orbit coupling, a Hubbard U or long-range dispersion forces.", "caveats": ["Holding 4f in the core can leave false steps in formation energy against La and Lu, which keep it in the valence. We haven't measured them in RPBE. A frozen 4f shell overstates the lanthanides' contraction. In our r²SCAN tests against measured cells, insulators' volumes were typically 2% too large with Pr or Nd and 1 to 2% too small with Dy to Tm, against 0.5% too large with Y, La or Lu.", "Our PAW files hold the 4f electrons of Er in the core, as those of a trivalent ion, so its 4f moments and levels are left out unless a method treats that shell by name."]}, "notes": ["Er is calculated as trivalent, with its 4f electrons held in the core, so their moment and levels are left out. Its PAW file is pslibrary's, regenerated by Quantum ESPRESSO 7.5's atomic code with an added f projector that was set by agreement with VASP.", "Holding 4f in the core can leave false steps in formation energy against La and Lu, which keep it in the valence. We haven't measured them in RPBE. A frozen 4f shell overstates the lanthanides' contraction. In our r²SCAN tests against measured cells, insulators' volumes were typically 2% too large with Pr or Nd and 1 to 2% too small with Dy to Tm, against 0.5% too large with Y, La or Lu."], "values": {"volume_Å3_per_atom": 11.58, "density_g_per_cm3": 7.77, "formation_energy_eV_per_atom": -2.281, "band_gap_eV": 0.74, "least_direct_gap_eV": 0.74, "magnetic_order_without_4f_moments": "antiferromagnetic", "net_spin_moment_without_4f_moments_μB_per_formula_unit": 0.0, "largest_atomic_spin_moment_without_4f_moments_μB": 3.6}, "structure": {"cell": {"a": 5.662, "b": 7.728, "c": 5.294}, "sites": [["Er", "4c", 0.073, 0.25, 0.4775], ["Fe", "4a", 0, 0, 0], ["O", "4c", 0.4545, 0.25, 0.6214], ["O", "8d", 0.193, 0.5622, 0.6933]], "relaxed_in": "RPBE", "starting_structure": "a measured one from the Crystallography Open Database", "before_relaxation": {"space_group": "Pnma", "cell": {"a": 5.582, "b": 7.591, "c": 5.263}, "sites": [["Er", "4c", 0.0691, 0.25, 0.4815], ["Fe", "4a", 0, 0, 0], ["O", "4c", 0.4594, 0.25, 0.6137], ["O", "8d", 0.1941, 0.5573, 0.691]]}}, "measured": ["Measured at an unlisted temperature: a = 5.582 Å, b = 7.591 Å and c = 5.263 Å (Marezio et al., Acta Crystallographica B 26, 2008, 1970; COD 2107087). The relaxed volume is 3.9% larger. In the measured cell, the relaxed fractional coordinates put every atom within 0.05 Å of its measured place."], "notes_on_the_results": {"notes": ["Relaxed ErFeO₃: space group Pnma, 20 atoms in the primitive cell, 11.58 Å³ per atom, 7.77 g/cm³", "Neighbours: Er has 8 O at 2.23 to 2.75 Å [1 more O at 3.24 Å]. Fe has 6 O (2 at 2.02, 2 at 2.05 and 2 at 2.07 Å) [FeO₆ octahedron]. O1 has 2 Fe at 2.05 Å and 2 Er at 2.23 and 2.29 Å. O2 has 2 Fe at 2.02 and 2.07 Å and 3 Er (1 at 2.28, 1 at 2.48 and 1 at 2.75 Å). The shortest Er–Fe distance is 3.10 Å, Er–Er 3.72 Å and Fe–Fe 3.86 Å.", "Formation energy: −2.281 eV per atom, from hcp Er (space group P6_3/mmc), ferromagnetic bcc Fe (space group Im-3m) and O₂ molecules.", "Magnetism: antiferromagnetic, with no net moment. Spins are opposed in all of the Fe–Fe pairs at 3.87 Å and in none at 5.29 Å. The spins form alternating (110) layers, 2.3 Å apart. The pairs that O bridges at over 140° are Fe–O–Fe at 3.87 Å (141 to 143°), all opposed. The moments within atomic spheres, whose radii are about 0.4 of each atom's shortest bond and so grow with it, are Fe ±3.60 μB. Er's 4f moment is left out, since its 4f electrons are held in the core.", "This is the lowest state found from 30 collinear starts. On one structure close to the final one, rougher runs with fewer k-points give the states these energies in meV per Fe, by the share of Fe–Fe pairs that are opposed: this order (all at 3.87 Å and none at 5.29 Å), −287; 2/3 at 3.87 Å and none at 5.29 Å, −203; half at 3.87 Å and all at 5.29 Å, −143; 1/3 at 3.87 Å and all at 5.29 Å, −101; parallel, 0. With each relaxed and with the full k-points, this state lies 254 meV per Fe below parallel spins. The list leaves out further states, from −87 up. In the list, the states at −101 and 0 are metals.", "Band gap (RPBE): 0.74 eV, direct, at the zone-boundary point k = (0, 0.5, 0.5). Here k is in the reciprocal axes of the conventional cell."]}, "run_times": {"this_calculation": ["The learned potential PET-OMat, first guess at the structure, which DFT may not use (20 atoms): 5 s on 4 vCPUs (AMD EPYC).", "Our DFT code, RPBE single point, 20 runs (20 atoms): from 11 s (90 k-points, light settings) to 2.0 min (36 k-points, spin-polarised) on 4 vCPUs, summing to 11 min.", "Our DFT code, RPBE single point, 19 runs (spin-polarised): from 11 s (40 atoms, 48 k-points, light settings) to 32 s (20 atoms, 420 k-points) on 16 vCPUs, summing to 6.4 min.", "Our DFT code, RPBE relaxation, 5 runs (20 atoms, spin-polarised): from 66 s (90 k-points, 8 steps) to 2.5 min (420 k-points, 6 steps) on 16 vCPUs, summing to 10 min.", "Our DFT code, RPBE single point with band energies, 2 runs (20 atoms, 180 k-points, spin-polarised): 19 s (bands at 29 k-points) and 26 s (bands at 165 k-points) on 16 vCPUs (AMD EPYC).", "Together these used 5.4 vCPU-hours."]}}